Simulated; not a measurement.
{"series": "On oxides, a metal atom takes 2 hfac", "what_changes": "the surface", "about": "These values are gathered from the members' own records, and the series may have further members that aren't given here. A pair of members is compared in the methods that have both. The methods disagree on it if two put it in opposite orders, each by more than any stated margin, and it's otherwise too close to tell if one is within that margin. Signs are counted likewise. A percentage is null where the mean size is within the margin. Agreement between methods doesn't show that they're right.", "quantities": [{"quantity": "the energy to take up the last ligand from its acid, in eV", "methods_and_checks": ["A model of a step in thermal atomic layer etching. Materials and reagents are varied systematically, so this pair needn't be a known or workable etch. Each value is the energy of its equation's right side less the left, so a large positive one is a very unfavourable step. What isn't in square brackets is a gas. Each gas is the one written molecule, though some would condense or form dimers, as those of Al and Ga do strongly. Plane-wave PAW DFT, with no zero-point terms. Learned potentials proposed the structures, r²SCAN+rVV10 converged them, and any other method is a single point on those. RPBE has no dispersion term, so can put a state that dispersion binds, as it does a large adsorbed molecule, far too high. This sort missed our check against whether acetylacetone etches oxide powders continuously, a little or not at all, which tests only an order. Over 9 cases, the energy of an atom's whole removal from one flat face in r²SCAN+rVV10 put 7 of 20 like pairs (35%) in the measured order, where the mark was 75% and chance gives 50%. So these energies alone don't tell which oxides an acid etches. No other acid was tested. Split afterwards, 4 of 6 pairs of one valence were right, but only 3 of the other 14. The likely reason is that these energies lack the entropy of the gas that is used up, and so favour a metal that takes more ligands. With two or more ligands on the atom, one search alone can miss a far lower form. "], "members": [{"member": "amorphous SiO₂ with 1.4 free OH per nm²", "note": "[Si with 1 hfac, 1 H] + Hhfac → [Si with 2 hfac, 2 H]. With 2 hfac, 1 proton lies under the surface, and no way there was calculated. So that state's energy isn't that of binding on top. With 2 hfac, the Si atom has moved 2.5 Å from its site, and is already partly removed. hfac is hexafluoroacetylacetonate. By a learned potential, the surface with 2 hfac on its Si atom and 2 H on its O atoms is metastable by about 1.0 eV. The reacting Si is in a strained three-membered ring, so it's probably more reactive than most of a silica surface. The whole face can rebuild to a lower form. Its own record lists a doubt.", "HSE06-D3(BJ)": -0.32, "rev-vdW-DF2": -0.41, "RPBE": 0.43, "ωB97M-V": -0.58}, {"member": "bare CaO(100)", "note": "One of its states wasn't found as a sound minimum, though it may have one."}, {"member": "bare CoO(100)", "note": "[Co with 1 hfac, 1 H] + Hhfac → [Co with 2 hfac, 2 H]. With 2 hfac, a form with a ligand on a neighbouring atom may lie lower. hfac is hexafluoroacetylacetonate. HSE06-D3(BJ) and rev-vdW-DF2 are less sure here. Its own record lists a doubt.", "r²SCAN+rVV10": -1.96, "HSE06-D3(BJ)": -1.39, "rev-vdW-DF2": -2.09}, {"member": "bare Cr₂O₃(01-12)", "note": "[Cr with 1 hfac, 1 H] + Hhfac → [Cr with 2 hfac, 2 H]. With 2 hfac, the Cr atom has moved 2.1 Å from its site, and is already partly removed. hfac is hexafluoroacetylacetonate. By a learned potential, the surface with 2 hfac on its Cr atom and 2 H on its O atoms is metastable by about 0.8 eV. Its own record lists a doubt.", "r²SCAN+rVV10": -2.25, "HSE06-D3(BJ)": -1.89, "rev-vdW-DF2": -1.74, "RPBE": -0.28}, {"member": "bare CuO(111)", "note": "[Cu with 1 hfac, 1 H] + Hhfac → [Cu with 2 hfac, 2 H]. With 2 hfac, 1 of the surface's own O has changed site. That state's energy includes this, on which the methods can differ much. hfac is hexafluoroacetylacetonate. By a learned potential, the surface with 2 hfac on its Cu atom and 2 H on its O atoms is metastable by about 0.9 eV. RPBE and rev-vdW-DF2 are less sure here. Its own record lists a doubt.", "r²SCAN+rVV10": -1.36, "HSE06-D3(BJ)": -0.75, "rev-vdW-DF2": -0.85, "RPBE": 0.9}, {"member": "bare MgO(100)", "note": "[Mg with 1 hfac, 1 H] + Hhfac → [Mg with 2 hfac, 2 H]. hfac is hexafluoroacetylacetonate. By DFT, the surface with 2 hfac on its Mg atom and 2 H on its O atoms is metastable by about 0.3 eV. Its own record lists a doubt.", "r²SCAN+rVV10": -1.35, "rev-vdW-DF2": -1.17, "RPBE": -0.5, "ωB97M-V": -1.34}, {"member": "bare NiO(100)", "note": "[Ni with 1 hfac, 1 H] + Hhfac → [Ni with 2 hfac, 2 H]. With 2 hfac, the Ni atom has moved 2.9 Å from its site, and is already partly removed. hfac is hexafluoroacetylacetonate. HSE06-D3(BJ) is less sure here. Its own record lists a doubt.", "r²SCAN+rVV10": -1.53, "HSE06-D3(BJ)": -1.09, "rev-vdW-DF2": -1.43, "RPBE": -0.11}, {"member": "bare amorphous Al₂O₃", "note": "[Al with 1 hfac, 1 H] + Hhfac → [Al with 2 hfac, 2 H]. hfac is hexafluoroacetylacetonate. Its own record lists a doubt.", "r²SCAN+rVV10": -2.35, "HSE06-D3(BJ)": -2.24, "rev-vdW-DF2": -1.87, "RPBE": -0.53, "ωB97M-V": -2.31}, {"member": "bare amorphous HfO₂", "note": "[Hf with 1 hfac, 1 H] + Hhfac → [Hf with 2 hfac, 2 H]. hfac is hexafluoroacetylacetonate. By a learned potential, the surface with 1 hfac on its Hf atom and 1 H on its O atoms is metastable by about 1.4 eV. Its own record lists a doubt.", "r²SCAN+rVV10": -1.93, "HSE06-D3(BJ)": -1.56, "rev-vdW-DF2": -1.27, "RPBE": 0.97, "ωB97M-V": -2.0}, {"member": "bare anatase TiO₂(101)", "note": "[Ti with 1 hfac, 1 H] + Hhfac → [Ti with 2 hfac, 2 H]. With 2 hfac, 1 of the surface's own O has changed site. That state's energy includes this, on which the methods can differ much. hfac is hexafluoroacetylacetonate. By a learned potential, the surface with 2 hfac on its Ti atom and 2 H on its O atoms is metastable by about 0.5 eV.", "r²SCAN+rVV10": -1.25, "HSE06-D3(BJ)": -1.04, "rev-vdW-DF2": -0.86, "ωB97M-V": -1.3}, {"member": "bare bixbyite In₂O₃(111)", "note": "[In with 1 hfac, 1 H] + Hhfac → [In with 2 hfac, 2 H]. With 2 hfac, a ligand is mainly bonded to a neighbouring In atom. hfac is hexafluoroacetylacetonate. By a learned potential, the surface with 2 hfac on its In atom and 2 H on its O atoms is metastable by about 1.2 eV.", "r²SCAN+rVV10": -1.4, "HSE06-D3(BJ)": -1.22, "rev-vdW-DF2": -0.9, "RPBE": 0.27, "ωB97M-V": -1.4}, {"member": "bare bixbyite Sc₂O₃(111)", "note": "[Sc with 1 hfac, 1 H] + Hhfac → [Sc with 2 hfac, 2 H]. With 2 hfac, 1 of the surface's own O has changed site. That state's energy includes this, on which the methods can differ much. With 2 hfac, a ligand is mainly bonded to a neighbouring Sc atom. hfac is hexafluoroacetylacetonate. By DFT, the surface with 2 hfac on its Sc atom and 2 H on its O atoms is metastable by about 0.6 eV.", "r²SCAN+rVV10": -2.04, "HSE06-D3(BJ)": -1.99, "rev-vdW-DF2": -1.76, "RPBE": -0.71, "ωB97M-V": -2.17}, {"member": "bare bixbyite Y₂O₃(111)", "note": "[Y with 1 hfac, 1 H] + Hhfac → [Y with 2 hfac, 2 H]. hfac is hexafluoroacetylacetonate. By a learned potential, the surface with 2 hfac on its Y atom and 2 H on its O atoms is metastable by about 1.0 eV.", "r²SCAN+rVV10": -2.31, "HSE06-D3(BJ)": -2.28, "rev-vdW-DF2": -1.96, "RPBE": -0.96, "ωB97M-V": -2.33}, {"member": "bare hexagonal La₂O₃(0001)", "note": "[La with 1 hfac, 1 H] + Hhfac → [La with 2 hfac, 2 H]. hfac is hexafluoroacetylacetonate.", "r²SCAN+rVV10": -2.94, "HSE06-D3(BJ)": -2.88, "rev-vdW-DF2": -2.48, "RPBE": -0.91, "ωB97M-V": -3.04}, {"member": "bare monoclinic HfO₂(-111)", "note": "[Hf with 1 hfac, 1 H] + Hhfac → [Hf with 2 hfac, 2 H]. With 2 hfac, 1 of the surface's own O has changed site. That state's energy includes this, on which the methods can differ much. hfac is hexafluoroacetylacetonate. By a learned potential, the surface with 2 hfac on its Hf atom and 2 H on its O atoms is metastable by about 0.6 eV.", "r²SCAN+rVV10": -2.45, "HSE06-D3(BJ)": -2.28, "rev-vdW-DF2": -1.97, "RPBE": -0.17, "ωB97M-V": -2.49}, {"member": "bare monoclinic ZrO₂(-111)", "note": "[Zr with 1 hfac, 1 H] + Hhfac → [Zr with 2 hfac, 2 H]. With 2 hfac, 1 of the surface's own O has changed site. That state's energy includes this, on which the methods can differ much. hfac is hexafluoroacetylacetonate. By a learned potential, the surface with 2 hfac on its Zr atom and 2 H on its O atoms is metastable by about 0.7 eV.", "r²SCAN+rVV10": -2.34, "HSE06-D3(BJ)": -2.24, "rev-vdW-DF2": -1.92, "RPBE": -0.16, "ωB97M-V": -2.43}, {"member": "bare rutile GeO₂(110)", "note": "[Ge with 1 hfac, 1 H] + Hhfac → [Ge with 2 hfac, 2 H]. With 2 hfac, the Ge atom has moved 2.2 Å from its site, and is already partly removed. hfac is hexafluoroacetylacetonate. By a learned potential, the surface with 2 hfac on its Ge atom and 2 H on its O atoms is metastable by about 2.3 eV. Its own record lists a doubt.", "r²SCAN+rVV10": 0.33, "HSE06-D3(BJ)": 0.66, "rev-vdW-DF2": 0.45, "RPBE": 1.55, "ωB97M-V": 0.36}, {"member": "bare rutile TiO₂(110)", "note": "[Ti with 1 hfac, 1 H] + Hhfac → [Ti with 2 hfac, 2 H]. hfac is hexafluoroacetylacetonate. By a learned potential, the surface with 2 hfac on its Ti atom and 2 H on its O atoms is metastable by about 0.8 eV. Its own record lists a doubt.", "r²SCAN+rVV10": -0.8, "HSE06-D3(BJ)": -0.51, "rev-vdW-DF2": -0.5, "RPBE": 1.12, "ωB97M-V": -0.81}, {"member": "bare wurtzite ZnO(10-10)", "note": "[Zn with 1 hfac, 1 H] + Hhfac → [Zn with 2 hfac, 2 H]. hfac is hexafluoroacetylacetonate. By DFT, the surface with 2 hfac on its Zn atom and 2 H on its O atoms is metastable by about 0.6 eV. Its own record lists a doubt.", "r²SCAN+rVV10": -1.81, "HSE06-D3(BJ)": -1.66, "rev-vdW-DF2": -1.46, "RPBE": -0.38, "ωB97M-V": -1.85}, {"member": "bare α-Al₂O₃(0001)", "note": "[Al with 1 hfac, 1 H] + Hhfac → [Al with 2 hfac, 2 H]. hfac is hexafluoroacetylacetonate. By a learned potential, the surface with 1 hfac on its Al atom and 1 H on its O atoms is metastable by about 0.2 eV. Its own record lists a doubt.", "r²SCAN+rVV10": -2.76, "HSE06-D3(BJ)": -2.34, "rev-vdW-DF2": -2.34, "RPBE": -0.9, "ωB97M-V": -2.64}, {"member": "bare α-Fe₂O₃(01-12)", "note": "[Fe with 1 hfac, 1 H] + Hhfac → [Fe with 2 hfac, 2 H]. With 2 hfac, the Fe atom has moved 2.1 Å from its site, and is already partly removed. hfac is hexafluoroacetylacetonate. By a learned potential, the surface with 2 hfac on its Fe atom and 2 H on its O atoms is metastable by about 0.8 eV. HSE06-D3(BJ) is less sure here. Its own record lists a doubt.", "r²SCAN+rVV10": -1.46, "HSE06-D3(BJ)": -1.32, "rev-vdW-DF2": -0.8, "RPBE": 0.43, "ωB97M-V": -1.76}, {"member": "bare β-Ga₂O₃(010)", "note": "[Ga with 1 hfac, 1 H] + Hhfac → [Ga with 2 hfac, 2 H]. With 1 hfac, 1 of the surface's own O has changed site. That state's energy includes this, on which the methods can differ much. With 2 hfac, 1 of the surface's own O has changed site. That state's energy includes this, on which the methods can differ much. With 2 hfac, the Ga atom has moved 3.7 Å from its site, and is already partly removed. hfac is hexafluoroacetylacetonate. By a learned potential, the surface with 1 hfac on its Ga atom and 1 H on its O atoms is metastable by about 0.4 eV. The whole face can rebuild to a lower form. Its own record lists a doubt.", "r²SCAN+rVV10": -2.39, "HSE06-D3(BJ)": -2.13, "rev-vdW-DF2": -2.05, "RPBE": -1.19, "ωB97M-V": -2.35}]}, {"quantity": "the energy for the atom to leave with its ligands, in eV", "methods_and_checks": ["A model of a step in thermal atomic layer etching. Materials and reagents are varied systematically, so this pair needn't be a known or workable etch. Each value is the energy of its equation's right side less the left, so a large positive one is a very unfavourable step. What isn't in square brackets is a gas. Each gas is the one written molecule, though some would condense or form dimers, as those of Al and Ga do strongly. Plane-wave PAW DFT, with no zero-point terms. Learned potentials proposed the structures, r²SCAN+rVV10 converged them, and any other method is a single point on those. RPBE has no dispersion term, so can put a state that dispersion binds, as it does a large adsorbed molecule, far too high. This sort missed our check against whether acetylacetone etches oxide powders continuously, a little or not at all, which tests only an order. Over 9 cases, the energy of an atom's whole removal from one flat face in r²SCAN+rVV10 put 7 of 20 like pairs (35%) in the measured order, where the mark was 75% and chance gives 50%. So these energies alone don't tell which oxides an acid etches. No other acid was tested. Split afterwards, 4 of 6 pairs of one valence were right, but only 3 of the other 14. The likely reason is that these energies lack the entropy of the gas that is used up, and so favour a metal that takes more ligands. With two or more ligands on the atom, one search alone can miss a far lower form. "], "members": [{"member": "bare CaO(100)", "note": "One of its states wasn't found as a sound minimum, though it may have one."}, {"member": "bare CoO(100)", "note": "[Co with 2 hfac, 2 H] → [vacancy, 2 H] + Co(hfac)₂. With 2 hfac, a form with a ligand on a neighbouring atom may lie lower. In r²SCAN+rVV10 another spin of Co(hfac)₂ lies within 0.3 eV, which the other methods didn't calculate and may prefer. HSE06-D3(BJ) and rev-vdW-DF2 are less sure here. Its own record lists a doubt.", "r²SCAN+rVV10": 3.28, "HSE06-D3(BJ)": 2.61, "rev-vdW-DF2": 2.45, "RPBE": -0.92}, {"member": "bare CuO(111)", "note": "[Cu with 2 hfac, 2 H] → [vacancy, 2 H] + Cu(hfac)₂. With 2 hfac, 1 of the surface's own O has changed site. That state's energy includes this, on which the methods can differ much. By a learned potential, the surface with 2 hfac on its Cu atom and 2 H on its O atoms is metastable by about 0.9 eV. RPBE and rev-vdW-DF2 are less sure here. Its own record lists a doubt.", "r²SCAN+rVV10": 2.74, "HSE06-D3(BJ)": 1.94, "rev-vdW-DF2": 1.82}, {"member": "bare MgO(100)", "note": "[Mg with 2 hfac, 2 H] → [vacancy, 2 H] + Mg(hfac)₂. By DFT, the surface with 2 hfac on its Mg atom and 2 H on its O atoms is metastable by about 0.3 eV. Its own record lists a doubt.", "r²SCAN+rVV10": 3.14, "HSE06-D3(BJ)": 3.38, "rev-vdW-DF2": 2.51, "RPBE": 0.34, "ωB97M-V": 3.13}, {"member": "bare NiO(100)", "note": "[Ni with 2 hfac, 2 H] → [vacancy, 2 H] + Ni(hfac)₂. With 2 hfac, the Ni atom has moved 2.9 Å from its site, and is already partly removed. In r²SCAN+rVV10 another spin of Ni(hfac)₂ lies within 0.3 eV, which the other methods didn't calculate and may prefer. The Ni ion's spin changes, on which methods differ much. HSE06-D3(BJ) is less sure here. Its own record lists a doubt.", "r²SCAN+rVV10": 3.37, "HSE06-D3(BJ)": 2.99, "rev-vdW-DF2": 1.85, "RPBE": -1.09}, {"member": "bare wurtzite ZnO(10-10)", "note": "[Zn with 2 hfac, 2 H] → [vacancy, 2 H] + Zn(hfac)₂. By DFT, the surface with 2 hfac on its Zn atom and 2 H on its O atoms is metastable by about 0.6 eV. Its own record lists a doubt.", "r²SCAN+rVV10": 3.31, "HSE06-D3(BJ)": 3.1, "rev-vdW-DF2": 2.61, "RPBE": 0.29, "ωB97M-V": 3.36}]}, {"quantity": "the energy of the whole removal from this site, in eV", "methods_and_checks": ["A model of a step in thermal atomic layer etching. Materials and reagents are varied systematically, so this pair needn't be a known or workable etch. Each value is the energy of its equation's right side less the left, so a large positive one is a very unfavourable step. What isn't in square brackets is a gas. Each gas is the one written molecule, though some would condense or form dimers, as those of Al and Ga do strongly. Plane-wave PAW DFT, with no zero-point terms. Learned potentials proposed the structures, r²SCAN+rVV10 converged them, and any other method is a single point on those. RPBE has no dispersion term, so can put a state that dispersion binds, as it does a large adsorbed molecule, far too high. This sort missed our check against whether acetylacetone etches oxide powders continuously, a little or not at all, which tests only an order. Over 9 cases, the energy of an atom's whole removal from one flat face in r²SCAN+rVV10 put 7 of 20 like pairs (35%) in the measured order, where the mark was 75% and chance gives 50%. So these energies alone don't tell which oxides an acid etches. No other acid was tested. Split afterwards, 4 of 6 pairs of one valence were right, but only 3 of the other 14. The likely reason is that these energies lack the entropy of the gas that is used up, and so favour a metal that takes more ligands. With two or more ligands on the atom, one search alone can miss a far lower form. "], "members": [{"member": "bare CaO(100)", "note": "[surface] + 2 Hhfac → [vacancy, 2 H] + Ca(hfac)₂.", "r²SCAN+rVV10": -1.06, "HSE06-D3(BJ)": -0.82, "rev-vdW-DF2": -0.94, "RPBE": -1.29, "ωB97M-V": -1.03}, {"member": "bare CoO(100)", "note": "[surface] + 2 Hhfac → [vacancy, 2 H] + Co(hfac)₂. In r²SCAN+rVV10 another spin of Co(hfac)₂ lies within 0.3 eV, which the other methods didn't calculate and may prefer. HSE06-D3(BJ) and rev-vdW-DF2 are less sure here. Its own record lists a doubt.", "r²SCAN+rVV10": -0.76, "HSE06-D3(BJ)": -0.41, "rev-vdW-DF2": -1.15, "RPBE": -0.97}, {"member": "bare CuO(111)", "note": "[surface] + 2 Hhfac → [vacancy, 2 H] + Cu(hfac)₂. RPBE and rev-vdW-DF2 are less sure here. Its own record lists a doubt.", "r²SCAN+rVV10": -1.05, "HSE06-D3(BJ)": -1.12}, {"member": "bare MgO(100)", "note": "[surface] + 2 Hhfac → [vacancy, 2 H] + Mg(hfac)₂. Its own record lists a doubt.", "r²SCAN+rVV10": -0.41, "HSE06-D3(BJ)": -0.1, "rev-vdW-DF2": -0.33, "RPBE": -0.34, "ωB97M-V": -0.38}, {"member": "bare NiO(100)", "note": "[surface] + 2 Hhfac → [vacancy, 2 H] + Ni(hfac)₂. In r²SCAN+rVV10 another spin of Ni(hfac)₂ lies within 0.3 eV, which the other methods didn't calculate and may prefer. The Ni ion's spin changes, on which methods differ much. HSE06-D3(BJ) is less sure here. Its own record lists a doubt.", "r²SCAN+rVV10": -0.24, "HSE06-D3(BJ)": 0.24, "rev-vdW-DF2": -0.89, "ωB97M-V": 0.21}, {"member": "bare wurtzite ZnO(10-10)", "note": "[surface] + 2 Hhfac → [vacancy, 2 H] + Zn(hfac)₂. Its own record lists a doubt.", "r²SCAN+rVV10": -1.13, "HSE06-D3(BJ)": -1.02, "rev-vdW-DF2": -1.02, "RPBE": -1.11, "ωB97M-V": -1.2}]}, {"quantity": "the energy of the whole removal from the bulk crystal, in eV", "methods_and_checks": ["A model of a step in thermal atomic layer etching. Materials and reagents are varied systematically, so this pair needn't be a known or workable etch. Each value is the energy of its equation's right side less the left, so a large positive one is a very unfavourable step. What isn't in square brackets is a gas. Each gas is the one written molecule, though some would condense or form dimers, as those of Al and Ga do strongly. Plane-wave PAW DFT, with no zero-point terms. Learned potentials proposed the structures, r²SCAN+rVV10 converged them, and any other method is a single point on those. RPBE has no dispersion term, so can put a state that dispersion binds, as it does a large adsorbed molecule, far too high. This sort missed our check against whether acetylacetone etches oxide powders continuously, a little or not at all, which tests only an order. Over 9 cases, the energy of an atom's whole removal from one flat face in r²SCAN+rVV10 put 7 of 20 like pairs (35%) in the measured order, where the mark was 75% and chance gives 50%. So these energies alone don't tell which oxides an acid etches. No other acid was tested. Split afterwards, 4 of 6 pairs of one valence were right, but only 3 of the other 14. The likely reason is that these energies lack the entropy of the gas that is used up, and so favour a metal that takes more ligands. With two or more ligands on the atom, one search alone can miss a far lower form. "], "members": [{"member": "bare CaO(100)", "note": "[Ca's share of the crystal] + 2 Hhfac → Ca(hfac)₂ + H₂O. It doesn't depend on the face.", "r²SCAN+rVV10": -0.25, "HSE06-D3(BJ)": -0.09, "rev-vdW-DF2": -0.27, "RPBE": -0.91, "ωB97M-V": -0.31}, {"member": "bare CoO(100)", "note": "[Co's share of the crystal] + 2 Hhfac → Co(hfac)₂ + H₂O. In r²SCAN+rVV10 another spin of Co(hfac)₂ lies within 0.3 eV, which the other methods didn't calculate and may prefer. It doesn't depend on the face. Its own record lists a doubt.", "r²SCAN+rVV10": -0.1, "HSE06-D3(BJ)": -0.12, "rev-vdW-DF2": -0.16, "RPBE": -0.78}, {"member": "bare CuO(111)", "note": "[Cu's share of the crystal] + 2 Hhfac → Cu(hfac)₂ + H₂O. It doesn't depend on the face. Its own record lists a doubt.", "r²SCAN+rVV10": -0.05, "HSE06-D3(BJ)": -0.03, "rev-vdW-DF2": -0.02, "RPBE": -0.48}, {"member": "bare MgO(100)", "note": "[Mg's share of the crystal] + 2 Hhfac → Mg(hfac)₂ + H₂O. It doesn't depend on the face. Its own record lists a doubt.", "r²SCAN+rVV10": 0.04, "HSE06-D3(BJ)": 0.26, "rev-vdW-DF2": -0.07, "RPBE": -0.56, "ωB97M-V": 0.01}, {"member": "bare NiO(100)", "note": "[Ni's share of the crystal] + 2 Hhfac → Ni(hfac)₂ + H₂O. In r²SCAN+rVV10 another spin of Ni(hfac)₂ lies within 0.3 eV, which the other methods didn't calculate and may prefer. The Ni ion's spin changes, on which methods differ much. It doesn't depend on the face. Its own record lists a doubt.", "r²SCAN+rVV10": 0.18, "HSE06-D3(BJ)": 0.45, "rev-vdW-DF2": -0.57, "RPBE": -0.85, "ωB97M-V": 0.45}, {"member": "bare wurtzite ZnO(10-10)", "note": "[Zn's share of the crystal] + 2 Hhfac → Zn(hfac)₂ + H₂O. It doesn't depend on the face. Its own record lists a doubt.", "r²SCAN+rVV10": 0.12, "HSE06-D3(BJ)": 0.13, "rev-vdW-DF2": 0.08, "RPBE": -0.35, "ωB97M-V": 0.06}], "agreement": {"margin": 0.03, "all methods but RPBE": {"on_each_member's_sign": {"agree": 3, "disagree": 2, "too_close_to_tell": 1}, "on_each_pair's_order": {"agree": 7, "disagree": 7, "too_close_to_tell": 1}}, "all methods": {"on_each_member's_sign": {"agree": 2, "disagree": 3, "too_close_to_tell": 1}, "on_each_pair's_order": {"agree": 7, "disagree": 7, "too_close_to_tell": 1}}, "HSE06-D3(BJ) against r²SCAN+rVV10": {"on_each_member's_sign": {"agree": 5, "disagree": 0, "too_close_to_tell": 1}, "on_each_pair's_order": {"agree": 13, "disagree": 1, "too_close_to_tell": 1}, "mean_difference": 0.11, "mean_absolute_difference_as_percent_of_the_mean_size": 94.6, "mean_absolute_difference_in_changes_between_members_as_percent_of_their_mean_size": 76.6}, "rev-vdW-DF2 against r²SCAN+rVV10": {"on_each_member's_sign": {"agree": 3, "disagree": 2, "too_close_to_tell": 1}, "on_each_pair's_order": {"agree": 9, "disagree": 6}, "mean_difference": -0.158, "mean_absolute_difference_as_percent_of_the_mean_size": 136.5, "mean_absolute_difference_in_changes_between_members_as_percent_of_their_mean_size": 144.5}, "ωB97M-V against r²SCAN+rVV10": {"on_each_member's_sign": {"agree": 3, "disagree": 0, "too_close_to_tell": 1}, "on_each_pair's_order": {"agree": 6, "disagree": 0}, "mean_difference": 0.03, "mean_absolute_difference_as_percent_of_the_mean_size": 71.2, "mean_absolute_difference_in_changes_between_members_as_percent_of_their_mean_size": 74.5}, "RPBE against r²SCAN+rVV10": {"on_each_member's_sign": {"agree": 3, "disagree": 3}, "on_each_pair's_order": {"agree": 10, "disagree": 5}, "mean_difference": -0.645, "mean_absolute_difference_as_percent_of_the_mean_size": 523.0, "mean_absolute_difference_in_changes_between_members_as_percent_of_their_mean_size": 127.2}}}]}